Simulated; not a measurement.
{"formula": "Sc2TiNi3", "space_group": "Immm", "property": "plasma frequency and Fermi velocity", "method": {"name": "r²SCAN", "program": "The DFT code and BoltzTraP2 26.3.1", "known_error": "In our tests on 28 metals, its plasma frequencies missed the measured ones by 13% in the median and were mostly too high, most of all in the magnets Fe and FeSn, at 1.7 and 2.6 times the measured."}, "notes": ["BoltzTraP2 interpolated the bands from 1129 irreducible k-points. The sums over the Fermi surface are at 300 K, without spin–orbit coupling. The plasma frequency is Drude's, unscreened. All electrons are taken to have one mean free path λ, which isn't calculated. Correlations that make electrons heavier are left out."], "caution": "The crystal's structure or ground state is in some doubt; see the notes after the results.", "values": {"plasma_frequency_eV": 3.65, "rms_fermi_velocity_1e5_m_per_s": 3.81, "resistivity_times_mean_free_path_1e-16_ohm_m2": 14.9, "lowest_plasma_frequency_eV": 1.98, "highest_plasma_frequency_eV": 4.69, "resistivity_times_mean_free_path_along_best_axis_1e-16_ohm_m2": 9.85, "resistivity_times_mean_free_path_along_worst_axis_1e-16_ohm_m2": 45.9}, "structure": {"cell": {"a": 3.17, "b": 4.109, "c": 14.016}, "sites": [["Sc", "4i", 0, 0, 0.3277], ["Ti", "2b", 0, 0.5, 0.5], ["Ni", "2d", 0.5, 0, 0.5], ["Ni", "4i", 0, 0, 0.1302]], "relaxed_in": "r²SCAN", "starting_structure": "a calculated one from the Alexandria database"}, "ground_state": {"method": "r²SCAN", "program": "dft", "energy_above_hull_meV_per_atom": 0, "magnetic_order": "none"}, "notes_on_the_results": {"notes": ["The plasma frequency is 4.69 eV along a, 3.74 along b and 1.98 along c, with a root mean square of 3.65. On their own k-mesh, these sums have 0.53 states per eV and atom at the Fermi level.", "The resistivity times λ is 9.85 × 10⁻¹⁶ Ω m² along a, 12.9 along b and 45.9 along c, with a harmonic mean of 14.9.", "The remaining notes are on the crystal's structure and ground state.", "The crystal's relaxation moved far from the starting structure.", "The crystal's relaxation began in space group Pmmn with 12 atoms in the primitive cell, and ended within 0.03 Å of the higher symmetry of space group Immm.", "Learned potentials relaxed some other structures of this formula and put them higher, and DFT didn't calculate them, so one may still be lower."]}, "run_times": {"this_property": ["r²SCAN single point with band energies, 3 runs (6 atoms, 480 k-points): from 26 s (bands at 320 k-points) to 42 s (bands at 166 k-points) on 4 vCPUs (Intel Xeon), summing to 1.7 min.", "r²SCAN single point with band energies, 2 runs (6 atoms, 480 k-points): 10 s (bands at 1,129 k-points) and 11 s (bands at 484 k-points) on 16 vCPUs.", "BoltzTraP2, band interpolation and Boltzmann transport, 3 runs (6 atoms, 5 bands): from 5 s (484 irreducible k-points) to 9 s (1,129 irreducible k-points) on 4 vCPUs (Intel Xeon), summing to 20 s.", "Together these used 14 vCPU-minutes."]}}